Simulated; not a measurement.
{"material": "amorphous As₄₅Te₃₂Se₂₃", "family": "infrared chalcogenide glasses", "design": {"base": "As", "second": "Se", "second_percent": 23, "third": "Te", "third_percent": 32, "fourth": null, "fourth_percent": 0}, "nominal_atomic_percent": {"As": 45.0, "Se": 23.0, "Te": 32.0}, "method": "One cell of this glass, which learned potentials quenched from the melt and DFT then relaxed. One cell's values scatter about the glass's. The melts were cooled under a load, which was chosen to bring six trial glasses near their measured densities. So fast a quench leaves more disorder than a real glass has, and the composition may really crystallise or unmix. VASP then calculated the cells in r²SCAN+rVV10 at one k-point, without spin. A cell counts as relaxed if no force is over 0.15 eV/Å. A learned potential proposes how the ions follow a strain or a field, and directions in which it slides are pinned. That can leave one cell's modulus a fifth too high. The moduli are Voigt's averages, an upper bound. Neighbours are counted within 0.4 Å of the sum of their covalent radii but not across four-membered rings, and their means are over the atoms. The mean bond length averages each kind of bond's median. The formation energy is from the elements' crystals and molecules, whose runs had their own cutoff and k-meshes, with no correction. The electrons' responses are plain r²SCAN's. The spectrum is of independent electrons on a finer mesh, with the empty bands raised by HSE06's shift. Tauc's line is fitted where α is 100,000 to 400,000 per cm. The index is at 1550 nm, from that spectrum alone. The index leaves out the defects' absorption, below the Tauc gap or under 0.25 eV in r²SCAN. A nearly gapless cell's index can be a fifth from the others'.", "check_against_measurements": {"summary": "Against measurements on chalcogenide films and glasses, this method's mean error, and its root-mean-square error in a change, were: density 3% low and 4% (32 cases, and 1 with no value); Young's modulus 14% low and 20% (32 cases); index 7% high and 11% (18 cases); dielectric constant κ 4% high and 24% (8 cases, and 2 with no value); Tauc gap 22% low and 29% (27 cases). Over amorphous materials of all sorts, they were 1% high and 2% for 50 bond lengths, and 1% high and 13% for 53 coordination numbers. Between like materials the Tauc gap did no better than predicting no change. There were too few cases to judge dielectric constant κ. No formation energy or thermal conductivity was compared.", "properties": {"density": {"bar": "met", "least_change_taken_as_resolved": "10%"}, "Young's modulus": {"bar": "missed, with an error in a change of 20%, against a bar of 13% and 44% for predicting no change", "least_change_taken_as_resolved": "22%"}, "refractive index": {"bar": "missed, with an error in a change of 11%, against a bar of 3.5% and 22% for predicting no change", "least_change_taken_as_resolved": "13%"}, "mean bond length": {"bar": "missed, with an error in a change of 2.7% among films, against a bar of 2% and 22% for predicting no change", "least_change_taken_as_resolved": "4%"}, "mean coordination number": {"bar": "missed, with an error in a change of 13% (15% among films), against a bar of 10% and 69% for predicting no change", "least_change_taken_as_resolved": "17%"}}, "failed": {"Tauc gap, between like materials": "an error in a change of 29%, against a bar of 9% and 24% for predicting no change"}}, "atoms_in_the_cell": {"As": 44, "Se": 23, "Te": 31}, "density_g_per_cm3": 4.988, "youngs_modulus_gpa": 20.116, "mean_coordination": 2.469, "mean_bond_length_angstrom": 2.553, "formation_energy_ev_per_atom": 0.054, "static_dielectric_constant": 16.341, "refractive_index": 3.615, "tauc_gap_ev": 1.012, "bulk_modulus_gpa": 16.734, "shear_modulus_gpa": 7.739, "electronic_dielectric_constant": 11.736, "hse06_gap_between_levels_at_gamma_ev": 0.945, "failures": [], "structure_from_the_learned_potential": {"cubic_cell_side_angstrom": 14.372, "positions_angstrom": {"As": [[9.285, 9.686, 11.795], [2.634, 8.357, 4.738], [10.289, 11.383, 6.168], [13.817, 13.557, 9.369], [1.375, 2.515, 8.697], [7.568, 6.444, 12.287], [3.688, 13.313, 14.277], [12.658, 11.048, 0.773], [13.38, 3.136, 9.23], [12.38, 5.579, 3.431], [6.115, 7.373, 7.395], [11.496, 7.709, 0.05], [2.184, 3.145, 10.971], [4.03, 6.158, 2.677], [7.181, 0.164, 4.367], [0.161, 13.521, 13.038], [6.541, 12.377, 8.852], [10.065, 5.931, 4.247], [5.66, 10.855, 11.939], [5.751, 0.799, 6.462], [3.691, 3.949, 5.416], [9.543, 0.619, 4.971], [4.714, 0.503, 10.879], [10.855, 0.195, 1.082], [6.321, 4.15, 7.963], [12.156, 3.163, 3.941], [11.385, 3.52, 6.339], [7.916, 10.816, 6.098], [3.874, 4.486, 7.803], [8.093, 2.816, 11.742], [10.24, 7.562, 7.397], [3.832, 12.565, 3.632], [1.25, 6.449, 12.383], [1.669, 12.596, 6.637], [12.929, 7.686, 10.034], [0.588, 12.083, 11.035], [9.616, 8.355, 1.547], [2.341, 10.298, 7.37], [11.544, 2.788, 12.574], [8.787, 12.074, 12.28], [3.91, 3.693, 2.293], [10.433, 8.277, 5.018], [6.893, 1.237, 2.096], [1.998, 9.476, 2.612]], "Se": [[6.992, 5.552, 6.092], [3.765, 6.826, 7.322], [2.379, 5.481, 10.459], [5.093, 12.955, 6.973], [3.751, 0.06, 2.04], [0.767, 8.968, 6.127], [13.229, 1.742, 11.2], [6.233, 3.379, 3.01], [13.827, 12.094, 7.386], [12.156, 11.481, 3.118], [13.144, 8.787, 1.431], [8.677, 6.277, 2.33], [4.12, 10.012, 5.726], [12.516, 1.717, 7.446], [4.498, 11.753, 10.044], [2.19, 0.459, 13.153], [8.067, 8.753, 4.83], [9.694, 1.193, 12.559], [9.108, 2.686, 6.083], [5.605, 6.956, 1.046], [6.491, 6.075, 9.412], [4.595, 2.916, 10.695], [1.621, 0.185, 9.278]], "Te": [[7.457, 12.02, 3.776], [4.468, 6.725, 13.138], [5.896, 14.342, 13.172], [8.055, 4.376, 13.831], [11.195, 12.908, 11.604], [3.333, 1.334, 5.599], [12.494, 14.0, 3.083], [9.984, 6.462, 11.116], [4.369, 10.445, 2.089], [9.712, 4.003, 9.933], [12.799, 1.826, 0.367], [1.239, 12.3, 4.069], [1.184, 4.79, 5.467], [7.122, 9.236, 10.4], [7.921, 8.761, 13.898], [7.056, 0.461, 9.678], [1.784, 6.975, 1.614], [0.332, 2.641, 3.929], [3.613, 9.383, 12.697], [0.844, 11.698, 0.46], [9.529, 13.613, 7.315], [8.724, 11.838, 0.493], [12.16, 5.294, 0.808], [13.167, 5.724, 11.802], [4.049, 3.558, 14.048], [9.396, 2.157, 2.144], [12.682, 6.587, 7.604], [0.963, 8.556, 10.364], [1.337, 4.171, 14.245], [10.643, 10.006, 8.394], [12.887, 10.632, 11.633]]}}, "structure_relaxed_by_dft": {"cubic_cell_side_angstrom": 14.453, "positions_angstrom": {"As": [[9.23, 9.474, 11.397], [2.717, 8.321, 4.984], [10.31, 11.604, 6.144], [13.86, 13.695, 9.398], [1.223, 2.675, 8.816], [7.573, 6.279, 12.223], [3.739, 13.282, 0.084], [12.754, 11.168, 0.78], [13.264, 3.135, 9.384], [12.464, 5.65, 3.504], [6.438, 7.501, 7.207], [11.749, 7.726, 14.4], [2.088, 3.141, 11.115], [4.074, 6.325, 2.792], [7.148, 0.324, 4.437], [0.244, 13.515, 13.077], [6.584, 12.5, 8.768], [10.116, 6.036, 4.274], [5.728, 10.808, 11.762], [5.761, 0.962, 6.71], [3.496, 4.161, 5.544], [9.527, 0.752, 5.045], [4.546, 0.329, 11.049], [10.856, 0.249, 1.356], [6.411, 4.235, 7.063], [12.244, 3.195, 3.968], [11.536, 3.571, 6.375], [7.962, 10.989, 5.833], [4.099, 4.697, 7.892], [7.996, 2.648, 12.049], [10.208, 7.771, 7.419], [3.918, 12.616, 3.783], [1.208, 6.362, 12.635], [1.763, 12.628, 6.883], [12.902, 7.573, 10.3], [0.59, 12.152, 10.993], [9.736, 8.36, 1.295], [2.454, 10.307, 7.614], [11.441, 2.604, 12.715], [8.846, 11.915, 11.96], [3.973, 3.858, 2.277], [10.54, 8.396, 4.984], [6.956, 1.436, 2.2], [1.977, 9.484, 2.899]], "Se": [[6.558, 5.93, 5.361], [4.152, 7.077, 7.902], [2.443, 5.502, 10.73], [5.196, 13.075, 6.844], [3.82, 0.034, 2.167], [0.867, 8.915, 6.444], [13.175, 1.646, 11.294], [6.27, 3.55, 3.15], [13.913, 12.256, 7.413], [12.235, 11.611, 3.129], [13.174, 8.9, 1.503], [8.812, 6.337, 2.293], [4.175, 10.053, 5.885], [12.62, 1.729, 7.461], [4.543, 11.814, 9.927], [2.302, 0.334, 13.269], [8.229, 8.971, 4.505], [9.632, 0.981, 12.767], [9.23, 2.812, 6.228], [5.635, 7.205, 1.137], [7.49, 5.747, 8.574], [4.458, 2.746, 10.76], [1.554, 0.332, 9.41]], "Te": [[7.675, 12.352, 3.564], [4.413, 7.02, 13.363], [5.912, 14.153, 13.232], [8.175, 4.401, 13.981], [11.226, 12.885, 11.468], [3.305, 1.542, 6.068], [12.532, 14.136, 3.359], [9.907, 6.239, 10.996], [4.359, 10.46, 2.284], [9.549, 3.641, 10.103], [12.807, 1.649, 0.357], [1.348, 12.379, 4.32], [0.985, 4.818, 5.804], [6.942, 8.934, 10.281], [8.011, 8.678, 13.709], [6.83, 0.531, 9.665], [1.8, 7.07, 1.773], [0.333, 2.715, 4.109], [3.6, 9.674, 12.804], [0.879, 11.682, 0.409], [9.488, 13.769, 7.364], [8.84, 11.593, 0.079], [12.332, 5.329, 0.846], [13.321, 5.435, 11.871], [4.293, 3.787, 14.136], [9.456, 2.334, 2.242], [12.614, 6.715, 7.761], [0.833, 8.533, 10.63], [1.496, 4.079, 14.386], [10.624, 10.227, 8.386], [13.004, 10.61, 11.56]]}}, "run_times": ["melt and quench on a learned NEP in LAMMPS, and an anneal on PET-MAD-S 1.6, 6 runs (98 to 102 atoms): 1,203 to 1,351 s each on 4 vCPUs (AMD EPYC).", "r²SCAN+rVV10 relaxation in VASP, 6 runs (98 to 102 atoms): 671 to 2,013 s each on 16 vCPUs (AMD EPYC).", "r²SCAN response to a field in VASP, 3 runs (98 to 102 atoms): 2,741 to 3,419 s each on 16 vCPUs (AMD EPYC).", "r²SCAN+rVV10 force constants in VASP, 3 runs (98 to 102 atoms): 810 to 1,864 s each on 16 vCPUs (AMD EPYC).", "r²SCAN+rVV10 elastic constants in VASP, 5 runs (98 to 102 atoms): 997 to 1,926 s each on 16 vCPUs (AMD EPYC).", "HSE06 levels in VASP, 4 runs (98 to 102 atoms): 201 to 354 s each on 16 vCPUs (AMD EPYC).", "r²SCAN optical spectrum in VASP, 4 runs (98 to 102 atoms): 667 to 798 s each on 16 vCPUs (AMD EPYC).", "r²SCAN response to a field in VASP, with no result: 131 s on 16 vCPUs (AMD EPYC).", "r²SCAN+rVV10 elastic constants in VASP, with no result: 325 s on 16 vCPUs (AMD EPYC)."]}